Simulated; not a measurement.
{"formula": "NiPd3Si4", "space_group": "P2_1/m", "property": "pair of antisites", "of": {"defect": "Ni and Pd on each other's sites", "charge": 0}, "method": {"name": "r²SCAN supercell, relaxed in a fixed cell", "program": "dft", "known_error": "It wasn't checked against measurement; in seven tests a larger cell changed it by up to 0.34 eV, and may change it by more where the two atoms aren't neighbours or leave their sites."}, "notes": ["Two nearby atoms of unlike elements, from among Ni, Pd and Si, were exchanged in a supercell of 96 atoms that repeats every 10.9 Å, and all atoms were relaxed in the fixed cell.", "An element's sites are numbered in the order in which the structure lists them."], "structure": {"cell": {"a": 5.471, "b": 3.431, "c": 12.009, "beta": 90.19}, "sites": [["Ni", "2e", 0.0029, 0.25, 0.1501], ["Pd", "2e", 0.0065, 0.25, 0.6601], ["Pd", "2e", 0.501, 0.25, 0.0936], ["Pd", "2e", 0.5048, 0.25, 0.5995], ["Si", "2e", 0.1565, 0.25, 0.9619], ["Si", "2e", 0.1767, 0.25, 0.463], ["Si", "2e", 0.6821, 0.25, 0.2787], ["Si", "2e", 0.6971, 0.25, 0.7975]], "relaxed_in": "r²SCAN", "starting_structure": "an ordered model of a disordered alloy, made by putting other elements into a structure from the Materials Project or the Crystallography Open Database and relaxing it with the learned potential PET-OMat"}, "values": {"energy_to_exchange_two_nearby_atoms_eV": 0.02}, "ground_state": {"method": "r²SCAN", "program": "dft", "energy_above_hull_meV_per_atom": 37, "magnetic_order": "none"}, "notes_on_the_results": {"notes": ["The cheapest pair is Ni–Pd1 (2.85 Å), whose exchange takes 0.02 eV.", "The mean distance to the atoms that were nearest to each site goes from 2.39 to 2.48 Å with Pd on Ni's site (6 Si, which end at 2.39 to 2.55 Å) and from 2.49 to 2.40 Å with Ni on Pd1's site (6 Si, which end at 2.32 to 2.50 Å).", "A learned potential (PET-OMat) gave DFT its first guesses, and found no other low minimum by pushing the atoms around this pair, leaving aside any in which it goes back. Also relaxed: Ni–Pd2 (2.83 Å), 0.03 eV higher; Ni–Pd2 (2.81 Å), 0.05 eV higher; Ni–Pd3 (4.44 Å), 0.11 eV higher; Ni–Pd3 (4.38 Å), 0.11 eV higher. Further pairs were relaxed only with that potential, which puts Pd2–Si1 (2.46 Å), Pd3–Si2 (2.43 Å), Pd1–Si4 (2.37 Å) and 17 more higher, though it can misrank them."]}, "run_times": {"this_property": ["The learned potential PET-OMat, relaxations of a supercell with an antisite pair (96 atoms, 25 defect positions): 39 s on 16 vCPUs (Intel Xeon).", "r²SCAN relaxation in a fixed cell, 6 runs (96 atoms, 12 k-points, 4 steps): 86 s to 1.7 min each on 16 vCPUs (AMD EPYC), summing to 9.6 min.", "r²SCAN single point, 16 runs: from 34 s (16 atoms, 648 k-points) to 14 min (96 atoms, 108 k-points) on 16 vCPUs (AMD EPYC), summing to 69 min.", "r²SCAN single point (16 atoms, 72 k-points): 13 s on 4 vCPUs (AMD EPYC).", "Together these used 21 vCPU-hours.", "Its runs, timed or not, include those on the perfect crystal."]}}